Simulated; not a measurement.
{"formula": "InNbB2O6", "space_group": "Pmn2_1", "property": "second-order optical susceptibility", "method": {"name": "r²SCAN perturbation theory to third order, for the electrons at low frequency with the ions held", "program": "The DFT code, with our own scripts for the figures over directions", "known_error": "In our tests on 17 crystals with gaps over 1.5 eV in r²SCAN, a main entry was typically 15% from the one measured with infrared light and at worst 3 times it, in NaNO₂, and small entries were far rougher."}, "notes": ["The response has local fields but no excitons, and keeps r²SCAN's own gap, which is about 2.7 eV on its k-mesh, though a mesh can miss the band edges.", "d is half of χ⁽²⁾, in Voigt's notation with x, y and z along a, b and c. Symmetry, and Kleinman's at low frequency, gives the entries that aren't listed, and all change sign in the inverted crystal.", "A powder's d is Kurtz and Perry's root mean square over orientations, which ignores phase matching. The largest d is a size, without its sign.", "Miller's ratio is the powder's d over the cube of the mean linear susceptibility.", "The remaining notes are on the crystal's structure and ground state.", "The gap in r²SCAN is typically 20 to 30% too narrow, by our tests."], "values": {"powder_d_pm_per_V": 3.53, "largest_d_with_pump_and_harmonic_polarised_alike_pm_per_V": 6.27, "light_polarised_for_that_d": "at θ = 52° from z and φ = 0° from x", "d_pm_per_V": {"d31": 5.13, "d33": 1.66, "d32": -0.17}, "refractive_indices_for_light_polarised": {"along a": 2.01, "along b": 1.995, "along c": 1.961}, "miller_ratio_pm_per_V": 0.137}, "structure": {"cell": {"a": 7.544, "b": 3.966, "c": 9.432}, "sites": [["In", "2a", 0, 0.1335, 0], ["Nb", "2a", 0, 0.6795, 0.3902], ["B", "4b", 0.1652, 0.471, 0.6785], ["O", "2a", 0, 0.1303, 0.3936], ["O", "2a", 0, 0.4117, 0.7413], ["O", "4b", 0.1799, 0.6187, 0.5497], ["O", "4b", 0.1912, 0.6289, 0.2532]], "relaxed_in": "r²SCAN", "starting_structure": "a calculated one from the Open Quantum Materials Database"}, "ground_state": {"method": "r²SCAN", "program": "dft", "energy_above_hull_meV_per_atom": 55, "magnetic_order": "none"}, "run_times": {"this_property": ["r²SCAN DFPT Raman tensors and χ⁽²⁾ with their ground state (20 atoms, 54 k-points, 160-point k-mesh for the density and further k-points of its own for the field's response): 2.8 min on 16 vCPUs (Intel Xeon)."]}}